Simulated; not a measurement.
{"conductor": "MoSi2 (C11b)", "grain_boundary": "asymmetric 45° boundary (-3 0 -1)/(5 -3 4)", "series": ["Asymmetric high-angle grain boundaries in MoSi2 (C11b)"], "method_of_the_energies": "Plane-wave PAW DFT in our DFT code, at 0 K, without vibrations or spin–orbit coupling. The periodic cell has 189 atoms, and two boundaries about 17 Å apart, which an inversion makes alike. r²SCAN relaxed its atoms (to 0.015 eV/Å, on a coarser mesh, and without the program's test for saddles) and its third vector. The energies are single points on a mesh of 28 k-points in the whole zone, in a single layer along the normal, with a Gaussian smearing of 0.15 eV extrapolated to none, and with the search for lower electronic states on. Those in PBEsol and RPBE are on r²SCAN's structures, scaled evenly to each method's own bulk volume. The plane waves fade out smoothly around 450 eV in r²SCAN, 450 eV in PBEsol and 450 eV in RPBE. The boundary's energy is the excess over the perfect crystal, strained as each grain is, on the same k-points in the plane, so that much of their error cancels.", "method_of_the_resistance": "Landauer transmission at zero bias between two semi-infinite perfect crystals, from plane-wave PAW DFT in our DFT code, in r²SCAN, PBEsol and LAK (the meta-GGA of Lebeda, Aschebrock and Kümmel), all on one structure. The junction's potential comes from a slab of 324 atoms, with about 20 Å or more of each crystal, k-points that span 38 Å or more, a Gaussian smearing of 0.1 eV and no search for lower electronic states. Each crystal's potential comes from a bulk run of its own. The plane waves fade out smoothly around 450 eV in r²SCAN, 300 eV in PBEsol and 570 eV in LAK. The conductance per area, G, is averaged over the electrons' energies at 300 K, with the atoms at rest, and is summed over 170 inequivalent k-points in r²SCAN, on a fixed mesh of 24×14. With G₁ and G₂ the perfect crystals' ballistic conductances, the specific resistance is 1/G − (1/G₁ + 1/G₂)/2, a formula that takes the arriving electrons' directions to be randomised. 1 fΩ m² is 10⁻¹⁵ Ω m². The junction is one boundary of the periodic cell, cut midway to the next on each side, and not relaxed again. The program's second, refined self-consistent run was left out.", "structure_found_by": "Learned potentials only proposed the structures. 4 independent searches, and one more from their best, made 18,577 trials on the learned PET-MAD-XS, many with annealing, that varied the grains' slide and the boundary's number of atoms, and exchanged unlike atoms, at the crystal's own composition. The learned PET-MAD ranked the best, and another learned potential annealed the lowest again. r²SCAN relaxed 13 candidates, and this is the lowest that ended soundly, as the relaxation's mesh ranked them. No larger repeat was tried, and the search kept the boundary to a layer about 10 Å thick.", "tests": "These tests began from our usual meshes, which have a single layer of k-points along the normal. We tested one randomly drawn high-angle boundary in each of nine conductors, in r²SCAN. Grains about 1.7 times as thick changed the energy by at most 3%. Outside MoSi2, they changed the resistance by 4% in Cu and by under 2% in the rest. In six, 18 Å of each crystal in place of 11, and a finer sum over k-points, each changed the resistance by under 1%. MoSi2's changed by 7% with a longer slab and by 2% with a finer sum. Searches twice as long, from other seeds, changed the energy by at most 1.9% for eight boundaries in elemental metals and eight in compounds, but two of their resistances by 5 and 9%. For one boundary each in CoAl, RhAl, IrAl, NiSi and NiSi2, 22 Å of each crystal in place of 15 changed the resistance by at most 0.4%, though a crystal's potential had strayed by up to 0.5 eV. On 15 ordered grain boundaries in 11 conductors, 25 Å of each crystal in the slab changed the resistance by at most 0.5%. As a second code, SIESTA with TBtrans repeated 21 of our smaller general boundaries and faults in PBEsol, on the same structures and by the same formula. Of those, 9 had guests, and all were drawn at random. Our DFT code's whole resistance differed from SIESTA's by a median 0.9%, and by at most 19%.", "lab_check": "We found no usable measurement of the resistance of a boundary or fault in such a compound. On elemental metals' clean boundaries this method missed its lab check, as in earlier studies, since real polycrystals resisted up to several times as much. These energies haven't been compared with measurements.", "geometry": {"chosen": "At random, from the boundaries with unlike planes on the two sides that fit a small periodic cell, are turned by over 15° and lie over 10° from a symmetric one. It stands for a general boundary, but isn't a draw from a real film's.", "lower grain": {"plane": "(-3 0 -1)", "along_x": "[0 -1 0]"}, "upper grain": {"plane": "(5 -3 4)", "along_x": "[-1 -3 -1]"}, "disorientation_deg": 45, "that_smallest_equivalent_rotation's_axis_from_the_boundary's_normal_deg": 45, "largest_strain_of_either_grain_in_the_plane_percent": 0.1, "r²SCAN_lattice_constants_A": [3.202, 3.202, 7.818]}, "doubts": ["Some of these results are doubtful; see the notes after them."], "energy_J_m2": {"r²SCAN": 2.04, "PBEsol": 2.07, "RPBE": 1.84}, "resistance": {"r²SCAN": {"specific_resistance_fOhm_m2": 31.3, "conductance_per_fOhm_m2": 0.02513, "perfect_crystal's_ballistic_conductance_per_fOhm_m2": {"lower grain": 0.113, "upper grain": 0.121}, "percent_of_channels_reflected": {"lower grain": 77.8, "upper grain": 79.3}, "percent_that_must_reflect_for_want_of_a_channel_at_the_same_wavevector_of_this_cell": {"lower grain": 57.0, "upper grain": 60.0}, "change_in_the_resistance_on_every_other_k_point_percent": 2.3}, "PBEsol": {"specific_resistance_fOhm_m2": 27.1, "conductance_per_fOhm_m2": 0.02871, "perfect_crystal's_ballistic_conductance_per_fOhm_m2": {"lower grain": 0.125, "upper grain": 0.133}, "percent_of_channels_reflected": {"lower grain": 77.1, "upper grain": 78.4}, "percent_that_must_reflect_for_want_of_a_channel_at_the_same_wavevector_of_this_cell": {"lower grain": 51.0, "upper grain": 54.0}, "change_in_the_resistance_on_every_other_k_point_percent": -6.2}, "LAK": {"specific_resistance_fOhm_m2": 35.3, "conductance_per_fOhm_m2": 0.02238, "perfect_crystal's_ballistic_conductance_per_fOhm_m2": {"lower grain": 0.104, "upper grain": 0.109}, "percent_of_channels_reflected": {"lower grain": 78.5, "upper grain": 79.5}, "percent_that_must_reflect_for_want_of_a_channel_at_the_same_wavevector_of_this_cell": {"lower grain": 61.0, "upper grain": 63.0}, "change_in_the_resistance_on_every_other_k_point_percent": 10.8}}, "its_range_across_methods_as_percent_of_their_mean": 26.3, "resistivity_that_one_such_boundary_across_a_line_every_10_nm_would_add_uOhm_cm": {"r²SCAN": 313, "PBEsol": 271, "LAK": 353}, "resistance_over_that_of_a_wall_that_scatters_every_electron_at_random": {"r²SCAN": 3.7, "PBEsol": 3.5, "LAK": 3.8}, "copper_by_the_same_methods": {"of": "the mean of six asymmetric high-angle grain boundaries", "specific_resistance_fOhm_m2": {"r²SCAN": 0.185, "PBEsol": 0.184, "LAK": 0.19}, "this_one's_over_that": {"r²SCAN": 170, "PBEsol": 150, "LAK": 190}}, "another_form_of_this_boundary": {"about": "In r²SCAN, the next form, as the relaxation's mesh ranked them.", "energy_J_m2": 2.06, "specific_resistance_fOhm_m2": 36.9}, "the_boundary": {"about": "In r²SCAN, against the perfect crystal with as many atoms. An atom is disturbed if its dozen or so nearest neighbours lie, as a root mean square, over 0.26 Å from their places on either side, where one of the wrong element counts as missing.", "repeat's_area_A2": 75.8, "excess_volume_A3_per_A2": 0.38, "disturbed_atoms_per_nm2": 43.5, "thickness_of_their_layer_A": 6.9, "change_in_pairs_within_2.92_A_per_nm2": {"Si–Si": -5.3, "Si–Mo": -15.8, "Mo–Mo": 0.0}, "shortest_distances_A": {"Si–Si": {"here": 2.29, "in_the_bulk": 2.58}, "Si–Mo": {"here": 2.33, "in_the_bulk": 2.6}, "Mo–Mo": {"here": 3.01, "in_the_bulk": 3.2}}, "roomiest_hole's_distance_to_its_atoms_A": {"here": 2.31, "in_the_bulk": 1.73}}, "structure": {"repeat_in_the_plane_A": [[6.3998, 0.0, 0.0], [-1.6169, 11.844, 0.0]], "lower_crystal": {"fills_the_heights_below_A": -0.177, "vectors_A": [[-3.1999, 0.0, 0.0], [-1.583, -11.844, 0.0], [1.5941, 4.0925, 1.0575]], "atoms_A": [["Mo", 0.0, 0.0, 0.0], ["Si", -0.004, 2.599, -0.355], ["Si", -0.007, 5.152, -0.703]]}, "atoms_between_A": [["Mo", 0.0, 0.0, 0.0], ["Mo", 3.2, 0.0, 0.0], ["Si", 1.588, 9.242, 0.357], ["Si", 4.787, 9.242, 0.357], ["Si", 4.789, 6.687, 0.706], ["Si", 1.59, 6.686, 0.707], ["Mo", 4.794, 4.094, 1.052], ["Mo", 1.594, 4.095, 1.058], ["Si", 4.797, 1.498, 1.408], ["Si", 1.598, 1.497, 1.409], ["Si", -0.013, 10.776, 1.76], ["Si", 3.187, 10.778, 1.76], ["Mo", 3.187, 8.178, 2.107], ["Mo", -0.012, 8.179, 2.117], ["Si", 3.191, 5.589, 2.479], ["Si", -0.011, 5.589, 2.482], ["Si", -0.008, 3.038, 2.816], ["Si", 3.197, 3.039, 2.818], ["Mo", 0.004, 0.431, 3.146], ["Mo", 3.202, 0.433, 3.16], ["Si", 4.785, 9.661, 3.534], ["Si", 1.59, 9.664, 3.535], ["Si", 1.591, 7.114, 3.894], ["Si", 4.781, 7.113, 3.896], ["Mo", 4.788, 4.526, 4.225], ["Mo", 1.589, 4.531, 4.236], ["Si", 1.601, 1.944, 4.551], ["Si", 4.807, 1.944, 4.567], ["Si", 3.201, 11.195, 4.899], ["Si", -0.02, 11.204, 4.906], ["Mo", 3.182, 8.597, 5.262], ["Mo", -0.01, 8.601, 5.295], ["Si", 3.172, 6.018, 5.689], ["Si", -0.011, 6.008, 5.691], ["Si", -0.005, 3.46, 6.009], ["Si", 3.169, 3.47, 6.017], ["Mo", 0.03, 0.871, 6.254], ["Mo", 3.2, 0.869, 6.267], ["Si", 1.52, 10.11, 6.679], ["Si", 4.88, 10.101, 6.722], ["Si", 4.802, 7.527, 7.108], ["Si", 1.536, 7.512, 7.152], ["Mo", 4.788, 4.937, 7.38], ["Mo", 1.55, 4.925, 7.467], ["Si", 1.613, 2.368, 7.728], ["Si", 4.665, 2.356, 7.731], ["Si", 3.257, 11.577, 7.74], ["Si", 0.212, 11.672, 8.174], ["Mo", 3.158, 9.032, 8.271], ["Mo", 0.009, 9.075, 8.512], ["Si", 3.209, 6.387, 8.759], ["Si", -0.026, 6.465, 8.866], ["Si", -0.358, 3.712, 9.239], ["Mo", 0.031, 1.208, 9.259], ["Si", 3.253, 11.11, 9.987], ["Si", 4.104, 1.767, 10.066], ["Mo", 3.422, 4.239, 10.069], ["Si", 4.402, 8.609, 10.2], ["Si", 1.74, 9.147, 10.427], ["Si", 1.769, 2.338, 10.734], ["Mo", 0.901, 11.656, 10.76], ["Si", 1.128, 5.025, 10.775], ["Mo", 0.022, 7.332, 11.248], ["Si", -0.542, 9.824, 11.567], ["Si", 0.156, 0.357, 11.59], ["Mo", 5.754, 2.864, 11.681], ["Si", 4.895, 5.328, 11.788], ["Mo", 3.366, 10.215, 12.32], ["Si", 4.167, 7.704, 12.332], ["Si", 4.142, 0.898, 12.454], ["Si", 3.348, 3.41, 12.544], ["Mo", 2.527, 5.842, 12.844], ["Si", 1.722, 8.274, 12.892], ["Si", 0.99, 10.817, 13.207], ["Mo", 1.753, 1.439, 13.315], ["Si", 0.927, 3.92, 13.417], ["Si", 0.139, 6.377, 13.66], ["Mo", -0.657, 8.865, 13.914], ["Si", -1.456, 11.337, 14.059], ["Si", 5.769, 2.001, 14.175], ["Mo", 4.945, 4.438, 14.372], ["Si", 4.134, 6.879, 14.629], ["Si", 3.346, 9.382, 14.775], ["Mo", 4.165, 0.024, 14.915], ["Si", 3.344, 2.506, 15.062], ["Si", 2.534, 4.985, 15.215], ["Mo", 1.74, 7.46, 15.463], ["Si", 0.94, 9.918, 15.661], ["Si", 1.767, 0.583, 15.782], ["Mo", 0.949, 3.041, 15.952], ["Si", 0.143, 5.506, 16.146], ["Si", -0.643, 8.001, 16.355], ["Mo", 4.941, 10.474, 16.519], ["Si", 5.748, 1.097, 16.672], ["Si", 4.959, 3.592, 16.817], ["Mo", 4.147, 6.056, 17.029]], "upper_crystal": {"fills_the_heights_above_A": 17.119, "vectors_A": [[-6.3998, 0.0, 0.0], [1.6169, -11.844, 0.0], [-0.7931, -4.4139, 0.5286]], "atoms_A": [["Mo", -2.252, 6.056, 17.029], ["Si", -3.858, 4.107, 17.738], ["Si", -5.436, 2.193, 18.435]]}}, "notes_on_the_results": {"doubts": ["This conductor has so few channels that over a quarter find none across the boundary at the same wavevector of this repeat. A boundary with no short repeat may resist quite differently.", "In r²SCAN another form, within 0.02 J/m² of this one, resists 18% more.", "In r²SCAN, PBEsol and LAK: a crystal has few channels. "]}, "run_times": ["r²SCAN relaxation of the bulk, in our DFT code (3 atoms): 53 s on 16 vCPUs (AMD EPYC).", "r²SCAN relaxation of the two strained crystals, in our DFT code (3 atoms): 33 s on one H100.", "search for the boundary's low forms, on the learned potentials PET-MAD-XS and PET-MAD, 5 runs: 5,450 to 5,463 s each on 32 vCPUs (AMD EPYC, Intel Xeon).", "anneals by molecular dynamics, and relaxations with a learned potential, and not DFT, 3 runs (174 to 189 atoms): 283 to 367 s each on one shared H100.", "r²SCAN relaxation of a form of the boundary, in our DFT code, 13 runs (174 to 189 atoms): 117 to 492 s each on 16 vCPUs (AMD EPYC, AMD EPYC 9755, AMD EPYC 9R45, Intel Xeon, Intel Xeon 6975P-C).", "r²SCAN single points of the grains' perfect crystals, in our DFT code, 2 runs (3 atoms): 18 to 84 s each on 16 vCPUs (AMD EPYC, Intel Xeon).", "r²SCAN single point of the bicrystal, in our DFT code, 2 runs (189 atoms): 1,287 to 4,074 s each on 16 vCPUs (AMD EPYC, Intel Xeon).", "PBEsol relaxation of the bulk, in our DFT code (3 atoms): 36 s on 16 vCPUs (AMD EPYC).", "PBEsol single point of the bicrystal, in our DFT code (189 atoms): 372 s on 16 vCPUs (AMD EPYC).", "PBEsol single points of the grains' perfect crystals, in our DFT code (3 atoms): 67 s on 16 vCPUs (Intel Xeon).", "RPBE relaxation of the bulk, in our DFT code (3 atoms): 35 s on 16 vCPUs (AMD EPYC).", "RPBE single point of the bicrystal, in our DFT code (189 atoms): 375 s on 16 vCPUs (AMD EPYC).", "RPBE single points of the grains' perfect crystals, in our DFT code (3 atoms): 48 s on 16 vCPUs (Intel Xeon Platinum 8488C).", "r²SCAN transmission in our DFT code, 2 runs (324 atoms): 5,803 to 6,044 s each on 32 vCPUs (AMD EPYC 9755, Intel Xeon).", "PBEsol transmission in our DFT code (324 atoms): 5,332 s on 32 vCPUs (Intel Xeon).", "LAK transmission in our DFT code (324 atoms): 22,030 s on 32 vCPUs (Intel Xeon)."]}